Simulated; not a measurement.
{"formula": "Y2Au3Ga5", "space_group": "Cmc2_1", "property": "electric field gradients and quadrupole couplings", "method": {"name": "r²SCAN", "program": "dft", "known_error": "These runs use's own PAW data, which differ from the ground state's."}, "notes": ["The gradients are for atoms at rest. Vzz is the tensor's principal value of largest size. A coupling is the size of eQVzz/h, for the isotope's tabulated quadrupole moment Q (Stone, IAEA, INDC(NDS)-0833, 2021). A site's number counts its element's sites in the structure's order.", "Spin–orbit coupling is left out, which can move the gradients at and beside Au. In our tests it moved some heavy elements' by next to nothing, and Bi's in Bi₂Se₃ by over half."], "caution": "Some of these results are doubtful; see the notes after them.", "values": {"sites": {"Y1": {"Vzz_1e21_V_per_m2": -2.41, "asymmetry": 0.62}, "Y2": {"Vzz_1e21_V_per_m2": 4.22, "asymmetry": 0.56}, "Au1": {"Vzz_1e21_V_per_m2": -11.2, "asymmetry": 0.93, "Vzz_axis": "at 32° to its shortest bond (to Ga)", "isotope": "197Au", "quadrupole_coupling_size_MHz": 148, "highest_NQR_line_MHz": 83.7}, "Au2": {"Vzz_1e21_V_per_m2": 4.62, "asymmetry": 0.1, "Vzz_axis": "at 70° to its shortest bond (to Ga)", "isotope": "197Au", "quadrupole_coupling_size_MHz": 61.1, "highest_NQR_line_MHz": 30.6}, "Au3": {"Vzz_1e21_V_per_m2": -8.08, "asymmetry": 0.7, "Vzz_axis": "along a", "isotope": "197Au", "quadrupole_coupling_size_MHz": 107, "highest_NQR_line_MHz": 57.7}, "Ga1": {"Vzz_1e21_V_per_m2": 8.92, "asymmetry": 0.3, "isotope": "69Ga", "quadrupole_coupling_size_MHz": 36.9, "highest_NQR_line_MHz": 18.7}, "Ga2": {"Vzz_1e21_V_per_m2": 5.18, "asymmetry": 0.38, "isotope": "69Ga", "quadrupole_coupling_size_MHz": 21.4, "highest_NQR_line_MHz": 11.0}, "Ga3": {"Vzz_1e21_V_per_m2": -4.12, "asymmetry": 0.81, "isotope": "69Ga", "quadrupole_coupling_size_MHz": 17.0, "highest_NQR_line_MHz": 9.41}, "Ga4": {"Vzz_1e21_V_per_m2": -5.04, "asymmetry": 0.08, "isotope": "69Ga", "quadrupole_coupling_size_MHz": 20.9, "highest_NQR_line_MHz": 10.4}, "Ga5": {"Vzz_1e21_V_per_m2": 4.11, "asymmetry": 0.52, "isotope": "69Ga", "quadrupole_coupling_size_MHz": 17.0, "highest_NQR_line_MHz": 8.87}}}, "structure": {"cell": {"a": 4.358, "b": 24.88, "c": 6.997}, "sites": [["Y", "4a", 0, 0.0173, 0], ["Y", "4a", 0, 0.3251, 0.0084], ["Au", "4a", 0, 0.1073, 0.7298], ["Au", "4a", 0, 0.2779, 0.5185], ["Au", "4a", 0, 0.4476, 0.785], ["Ga", "4a", 0, 0.1043, 0.3437], ["Ga", "4a", 0, 0.2065, 0.2225], ["Ga", "4a", 0, 0.2076, 0.8124], ["Ga", "4a", 0, 0.3826, 0.4815], ["Ga", "4a", 0, 0.4499, 0.1746]], "relaxed_in": "r²SCAN", "starting_structure": "a calculated one from the Alexandria database"}, "ground_state": {"method": "r²SCAN", "program": "dft", "energy_above_hull_meV_per_atom": 0, "magnetic_order": "none"}, "notes_on_the_results": {"notes": ["At Au2, a coarser mesh of k-points changes the gradient by 6%.", "By Löwdin's projections in the DFT code, Au1's d orbitals hold 9.51 electrons, and dxy + dx²−y² − (dxz + dyz)/2 − dz² is +0.02, with z along the axis of Vzz; Au2's d orbitals hold 9.50 electrons, and dxy + dx²−y² − (dxz + dyz)/2 − dz² is −0.02, with z along the axis of Vzz; Au3's d orbitals hold 9.49 electrons, and dxy + dx²−y² − (dxz + dyz)/2 − dz² is +0.01, with z along the axis of Vzz. These counts move charge from anions to cations, so they compare only between sites with like neighbours, and to about 0.03 electron. A positive imbalance makes Vzz more positive, but uneven p orbitals, which aren't counted, often outweigh it.", "The gradient at Au1, Au2 and Au3 is less sure than the known error says. Those of linear gold(I) were 11 to 38% too small, and those of square-planar gold(III) up to 1.9 mm/s off, most of all where the measured one is near zero.", "At Y1, Y2, Ga1, Ga2, Ga3, Ga4 and Ga5, a coarser mesh of k-points may change the gradient by up to a quarter, or by 0.04 × 10²¹ V/m² where it is small.", "Where the asymmetry is near 1, Vzz's sign and axis say little."]}, "run_times": {"this_property": ["r²SCAN single point with electric field gradients (20 atoms, 560 k-points): 73 s on 16 vCPUs (Intel Xeon).", "r²SCAN single point with electric field gradients on a coarser k-mesh as a check (20 atoms, 288 k-points): 75 s on 4 vCPUs (Intel Xeon).", "r²SCAN single point (20 atoms, 288 k-points): 2.1 min on 16 vCPUs (Intel Xeon).", "Together these used 59 vCPU-minutes."]}}